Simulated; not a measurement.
{"material": "amorphous Sn₆₀In₂₆Ga₁₄ oxide", "nominal_atomic_percent": {"Ga": 5.0, "In": 9.29, "O": 64.29, "Sn": 21.43}, "how_its_cells_were_made": "The learned potential PET-MAD-S 1.6 cooled 6 melts of about 98 atoms (starting temperature 3400 to 3700 K) at 76 to 81 K/ps, with its pressure corrected to DFT's, to 45% of their starting temperature, and then to 300 K in a few ps. VASP, in r²SCAN+rVV10 without spin, then relaxed each glass's atoms and volume at 0 K. Springs kept the hot anions from pairing. So fast a quench leaves more disorder than a real glass has, and the composition may really crystallise or unmix.", "cells": 6, "density": {"method": "The volume that VASP's r²SCAN+rVV10 gave after the learned potential's quench.", "known_error": "It was 4% from the measured density (root mean square) in 45 oxide glasses and dense films.", "g_per_cm3": 6.56}, "thermal_conductivity": {"method": "Calculated by the harmonic theory of Allen and Feldman, in r²SCAN+rVV10 without spin, by our plane-wave PAW DFT code. That relaxed each cell's atoms again at its volume, to 0.003 eV/Å, and found its force constants by perturbation theory, at 500 eV and Γ. They were interpolated to 4×4×4 wavevectors, with the long-ranged forces of the Born charges. A mode's diffusivity sums its couplings to the others by the heat flux, and we gave that sum's delta function a Gaussian's standard deviation of 1.1 meV, which is four spacings of the lower half of the modes. The modes have Bose–Einstein statistics, and the structure is frozen at every temperature. Anharmonicity, the long free paths of sound waves, any electrons' heat and a film's interfaces are left out.", "known_error": "It usually reads low, and it failed its check on films. For about 55 bulk oxide glasses at room temperature, it gave a median 0.8 of the measured value, and 0.65 to 1.1 for eight in ten. About a quarter of those were measured as diffusivities, which we multiplied by our own heat capacities. For 19 oxide and nitride films the median was 0.8 too, but that range was 0.5 to 1.6, and it predicted the changes between one laboratory's films no better than assuming none. In–Zn and In–Ga–Zn oxides read 0.45 to 0.75, and no oxide of Hf or Zr could be checked. Other temperatures are nearly unchecked, and the cold values can be much lower still, as Si₃N₄'s was at 100 K.", "numerical_tests": "In tests on three to fourteen oxide cells each, other k-points, a higher cutoff or HSE06 moved the value at 300 K by under 2%. Twice the atoms moved Al₂O₃'s by 2%, and SiO₂'s by −1 ± 8%. VASP's force constants, with our own sum, agreed within 3% in two cells.", "at_300_k_w_per_m_k": 0.82, "its_standard_error_over_the_cells": 0.009, "by_cell_at_300_k_w_per_m_k": {"1": 0.815, "2": 0.824, "3": 0.81, "4": 0.785, "5": 0.834, "6": 0.851}, "thermal_diffusivity_at_300_k_mm2_per_s": 0.329, "by_temperature_w_per_m_k": {"100 K": 0.445, "150 K": 0.592, "200 K": 0.695, "250 K": 0.768, "300 K": 0.82, "400 K": 0.883, "500 K": 0.918, "600 K": 0.939}}, "minimum_thermal_conductivity": {"method": "Cahill and Pohl's formula, for comparison, with the speeds of sound from Voigt's averages of VASP's r²SCAN+rVV10 elastic constants. For those a learned potential proposed how the ions follow a strain.", "known_error": "For about 75 oxides and nitrides, the value at 300 K was a median 1.0 times the measured one, and 0.7 to 1.6 for eight in ten. Such cells' Young's moduli average about a fifth under the measured ones, so the speeds are probably a tenth low.", "longitudinal_and_transverse_speeds_km_per_s": [5.2, 2.61], "at_300_k_w_per_m_k": 0.95, "at_high_temperature_w_per_m_k": 1.1}, "thermodynamics": {"method": "Our harmonic sums over the same r²SCAN+rVV10 modes of our DFT code, at constant volume.", "known_error": "They weren't checked against measurements. They leave out anharmonicity, expansion, the glass transition and the configurational entropy.", "heat_capacity_j_per_g_k": {"100 K": 0.16, "150 K": 0.239, "200 K": 0.3, "250 K": 0.346, "300 K": 0.38, "400 K": 0.423, "500 K": 0.448, "600 K": 0.462}, "vibrational_entropy_at_300_k_j_per_k_and_mole_of_atoms": 20.1, "zero_point_energy_mev_per_atom": 67.3}, "vibrations": {"method": "Our sums over the same harmonic r²SCAN+rVV10 modes and Allen–Feldman diffusivities of our DFT code, with the cells pooled. A participation ratio is 1 where all atoms share a mode's energy equally.", "known_error": "They weren't checked against measurements. In four cells of various glasses, VASP's wavenumbers agreed within about 5 cm⁻¹ (root mean square). So small a cell describes the lowest band poorly, and overstates a localised mode's participation ratio.", "columns": ["per cent of the modes", "their mean diffusivity in mm²/s", "per cent of the conductivity at 300 K", "their mean participation ratio at Γ", "per cent of the infrared intensity at Γ, by the Born charges of every cell"], "by_wavenumber_per_cm": {"0 to 50": [1.6, 0.896, 5.8, 0.15, 0.3], "50 to 100": [7.4, 0.532, 15.5, 0.25, 1.1], "100 to 150": [10.3, 0.452, 18.1, 0.31, 2.0], "150 to 200": [9.5, 0.395, 14.2, 0.38, 3.8], "200 to 250": [9.5, 0.316, 11.0, 0.4, 6.4], "250 to 300": [8.4, 0.247, 7.2, 0.38, 8.5], "300 to 350": [6.2, 0.207, 4.2, 0.32, 8.3], "350 to 400": [5.3, 0.186, 3.0, 0.26, 9.1], "400 to 450": [5.8, 0.234, 3.9, 0.25, 12.0], "450 to 500": [6.5, 0.266, 4.5, 0.27, 12.4], "500 to 550": [6.2, 0.261, 3.9, 0.27, 12.4], "550 to 600": [5.9, 0.248, 3.2, 0.26, 8.8], "600 to 650": [5.1, 0.24, 2.5, 0.23, 6.4], "650 to 700": [5.3, 0.195, 1.8, 0.18, 4.2], "700 to 750": [4.2, 0.129, 0.9, 0.12, 2.8], "750 to 800": [2.0, 0.051, 0.1, 0.06, 1.3], "800 to 850": [0.7, 0.009, 0.0, 0.03, 0.4], "850 to 900": [0.1, 0.004, 0.0, 0.02, 0.0]}}, "dielectric_response": {"method": "Perturbation theory in r²SCAN+rVV10 by our DFT code, on a shifted 2×2×2 mesh, with the ions' part from the harmonic modes at Γ. One soft mode can dominate that part in a cell, so these are medians over every cell.", "known_error": "These weren't themselves checked against measurements. In 356 oxide cells both constants were a median 2% above those of a method in VASP, whose static constant erred by about 25% against measured oxides. That one was 1.6 to 1.8 times too high for five of nine films with much La or Zr, and only 0.4 to 0.6 of the four highest measured constants, those of Nb₂O₅, SrTa₂O₆, LaLuO₃ and a bismuth borate.", "electronic_dielectric_constant": 4.28, "static_dielectric_constant": 16.5, "mean_born_charges_e": {"Ga": 3.06, "In": 3.37, "O": -2.1, "Sn": 4.08}}, "run_times": ["r²SCAN+rVV10 relaxation, perturbation theory with a field and Allen–Feldman sums in our DFT code, 6 runs (98 atoms): 562 to 1,420 s each on 16 vCPUs (AMD EPYC, Intel Xeon)."]}